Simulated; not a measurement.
{"formula": "K2P3", "space_group": "Fmmm", "property": "orbital make-up of the electronic states", "method": {"name": "r²SCAN+rVV10, with Löwdin's projections of the states", "program": "our DFT code", "known_error": "In our tests on 61 crystals, our DFT code and VASP agreed within 0.05 eV on a centre and 1 point on a share nine times in ten, but another choice of orbitals often changes a share by 10 to 60% of itself, and typically moves a centre by 0.1 eV, or by 0.3 for an early metal's d and 0.7 for a metal's p."}, "notes": ["Our DFT code projects the states on free atoms' orbitals, made orthogonal by Löwdin's method, and our own script averages over energy, so counts and shares are approximate.", "A shell's centre is the mean energy of the middle 80% of its filled states, over all its element's atoms, and its marks are the means around their 10% and 90% points. Its count includes its share of the bonds, so a formally empty shell has one too.", "Energies are from the valence-band top, and states are counted down to −17 eV. A shell may have gaps between its marks, so its centre is a mean and needn't be a level. Weight in a distant band can pull a mark far out, and the centre too.", "The shares of the highest filled and the lowest empty state are means over any states that are degenerate with them. Those within 0.3 eV can differ, since a flatter band nearby can outweigh that state."], "caution": "Some of these results are doubtful; see the notes after them.", "values": {"filled_shells": {"K 3p": {"electrons_per_atom": 6.0, "centre_eV": -14.76, "lower_mark_eV": -15.0, "upper_mark_eV": -14.5}, "P 3p": {"electrons_per_atom": 3.8, "centre_eV": -3.53, "lower_mark_eV": -9.0, "upper_mark_eV": -0.9}}, "shares_within_0.3_eV_of_the_valence_band_top_percent": {"P 3p": 93, "the rest": 7}, "shares_within_0.3_eV_of_the_conduction_band_bottom_percent": {"P 3p": 55, "the rest": 45}, "shares_of_the_highest_filled_state_percent": {"P 3p": 94, "the rest": 6}, "shares_of_the_lowest_empty_state_percent": {"P 3p": 50, "the rest": 50}}, "structure": {"cell": {"a": 8.528, "b": 9.277, "c": 14.135}, "sites": [["K", "8f", 0.25, 0.25, 0.25], ["K", "8h", 0, 0.2275, 0], ["P", "8i", 0, 0, 0.3466], ["P", "16n", 0.2184, 0, 0.4238]], "relaxed_in": "r²SCAN+rVV10", "starting_structure": "a calculated one from the Materials Project"}, "ground_state": {"method": "r²SCAN+rVV10", "program": "our DFT code", "energy_above_hull_meV_per_atom": 0, "magnetic_order": "none"}, "notes_on_the_results": {"notes": ["The highest energy at which K 3p holds most of the states is −14.49 eV, and the next band begins 0.45 eV above that.", "The rest of the states lies in shells that aren't named, such as most elements' outer s, or in no orbital, as between the atoms. At the conduction-band bottom it is so large that the named shells are a poor description. Most metals' empty p shells aren't projected on, so their neighbours' counts and shares take in part of that weight.", "The remaining notes are on the crystal's structure and ground state.", "At its size, the gap in r²SCAN+rVV10 is typically 20 to 40% too narrow, by our tests, and can be under half the real one."]}, "run_times": {"this_property": ["Our DFT code, r²SCAN+rVV10 single point with density of states (10 atoms, 5×5×5 k-mesh, 10×10×10 k-mesh for the density of states): 19 s on 16 vCPUs (AMD EPYC)."]}}